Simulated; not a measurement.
{"formula": "Y5In", "space_group": "Cm", "property": "electric field gradients and quadrupole couplings", "method": {"name": "r²SCAN", "program": "dft", "known_error": "In our tests on 74 crystals, none a known magnet or with a U, 83 quadrupole couplings lay typically 10% from the measured ones, but small ones can be far off, and in four salts with nearly degenerate d orbitals Fe's Mössbauer splittings were mostly 1.6 to 3 times too large."}, "notes": ["The gradients are for atoms at rest. Vzz is the tensor's principal value of largest size. A coupling is the size of eQVzz/h, for the isotope's tabulated quadrupole moment Q (Stone, IAEA, INDC(NDS)-0833, 2021). A site's number counts its element's sites in the structure's order.", "Spin–orbit coupling is left out, which can move the gradients at and beside In. In our tests it moved some heavy elements' by next to nothing, and Bi's in Bi₂Se₃ by over half.", "The gradients are those of the magnetic state, whose order, uneven filling of the orbitals or slight distortion can give a site a gradient or an asymmetry that the structure's symmetry forbids. Where it makes a site's atoms differ, the largest is given. An NQR line leaves out the hyperfine field of that order, which would split it.", "The remaining notes are on the crystal's structure and ground state.", "r²SCAN can give a metal moments that are too large, or that the real one lacks, and can choose the wrong order."], "values": {"sites": {"Y1": {"Vzz_1e21_V_per_m2": 3.84, "asymmetry": 0.33}, "Y2": {"Vzz_1e21_V_per_m2": 1.65, "asymmetry": 0.73}, "Y3": {"Vzz_1e21_V_per_m2": 1.67, "asymmetry": 0.21}, "Y4": {"Vzz_1e21_V_per_m2": 2.02, "asymmetry": 0.71}, "Y5": {"Vzz_1e21_V_per_m2": 1.39, "asymmetry": 0.51}, "In": {"Vzz_1e21_V_per_m2": 9.12, "asymmetry": 0.13, "Vzz_axis": "along b", "isotope": "115In", "quadrupole_coupling_size_MHz": 170, "highest_NQR_line_MHz": 28.3}}}, "structure": {"cell": {"a": 12.812, "b": 3.656, "c": 8.32, "beta": 107.03}, "sites": [["Y", "2a", 0, 0, 0], ["Y", "2a", 0.0168, 0, 0.6051], ["Y", "2a", 0.2992, 0, 0.6957], ["Y", "2a", 0.3472, 0, 0.2382], ["Y", "2a", 0.6357, 0, 0.344], ["In", "2a", 0.6952, 0, 0.9322]], "relaxed_in": "r²SCAN", "starting_structure": "a calculated one from the Alexandria database"}, "ground_state": {"method": "r²SCAN", "program": "dft", "energy_above_hull_meV_per_atom": 64, "magnetic_order": "antiferromagnetic"}, "notes_on_the_results": {"notes": ["By Löwdin's projections, In's p orbital along the axis of Vzz holds 0.72 electrons, and the two across it 0.93 each on average. These counts move charge from anions to cations, so they compare only between sites with like neighbours, and to about 0.03 electron. In our tests such counts followed large changes of a gradient, but not always those of about 10%.", "At Y1, Y2, Y3, Y4 and Y5, a coarser mesh of k-points may change the gradient by up to a quarter, or by 0.04 × 10²¹ V/m² where it is small."]}, "run_times": {"this_property": ["r²SCAN single point with electric field gradients, 2 runs (12 atoms, spin-polarised): 2.3 min (240 k-points) and 5.0 min (540 k-points) on 16 vCPUs (Intel Xeon).", "r²SCAN single point (12 atoms, 240 k-points, spin-polarised): 2.7 min on 16 vCPUs (Intel Xeon).", "Together these used 2.7 vCPU-hours."]}}